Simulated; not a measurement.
{"formula": "CsBaNpO4", "space_group": "I4mm", "property": "relaxed structure and formation energy", "method": {"name": "r²SCAN+U (U = 1 eV on Np)", "program": "dft", "known_error": "On 18 oxides and halides of Np and Pu in our tests, each left out of the fit of its elements' energies, it missed measured formation enthalpies by 0.04 eV per atom on average, but, partly against estimated enthalpies, it put some halides 0.05 to 0.27 too low."}, "notes": ["A learned potential took the relaxation's first steps, and DFT finished it. No distortion of lower symmetry was looked for, except any that an order of spins or orbitals brings, so the crystal may be unstable against one.", "The values with spin–orbit coupling rest on a further run, with no atom moved and the spins started along c. All the others leave it out.", "The hull is built from a list of measured and predicted phases of these elements, in the same method. Most of those were relaxed by a learned potential and then loosely by DFT, which in a few left the potential's cell as it was.", "The energies of the metals with a U, and of O₂, F₂ and Cl₂, each have a shift that is fitted to measured formation enthalpies.", "A label such as O1 counts that element's sites, in the structure's order.", "The formation energy is relative to bcc Cs, bcc Ba, Np's fitted energy and O₂'s fitted energy.", "Our list of phases has no other structure of this formula, so none was compared.", "The moments on neptunium are the spins alone, without the orbital moment, which opposes the spin and is usually as large or larger. The real moments on neptunium, and their order, may be quite different, or they may vanish.", "Neptunium has no stable isotope, so this crystal is radioactive.", "The formation energy isn't corrected for spin–orbit coupling.", "In our tests on NpO₂ and PuO₂, the gap in r²SCAN+U was 0.9 to 1.4 eV too narrow (against the measured gaps in McCleskey et al., J. Appl. Phys. 113, 013515, 2013).", "With spin–orbit coupling a gap in r²SCAN+U is usually too narrow, so it needn't be nearer the real one than the gap without.", "r²SCAN+U can choose the wrong magnetic order, or give one to a crystal that really has none."], "caution": "Some of these results are doubtful; see the notes after them.", "structure": {"cell": {"a": 4.482, "c": 13.71}, "sites": [["Cs", "2a", 0, 0, 0], ["Ba", "2a", 0, 0, 0.2901], ["Np", "2a", 0, 0, 0.6495], ["O", "2a", 0, 0, 0.5039], ["O", "2a", 0, 0, 0.795], ["O", "4b", 0, 0.5, 0.1659]], "relaxed_in": "r²SCAN+U (U = 1 eV on Np)", "before_relaxation": {"source": "a calculated one from the Alexandria database", "space_group": "I4mm", "cell": {"a": 4.465, "c": 14.014}, "sites": [["Cs", "2a", 0, 0, 0], ["Ba", "2a", 0, 0, 0.2919], ["Np", "2a", 0, 0, 0.6514], ["O", "2a", 0, 0, 0.5077], ["O", "2a", 0, 0, 0.7964], ["O", "4b", 0, 0.5, 0.1657]]}}, "values": {"formation_energy_eV_per_atom": -2.955, "energy_above_hull_meV_per_atom": 24, "band_gap_eV": 1.48, "gap_is_direct": false, "least_direct_gap_eV": 1.9, "density_g_per_cm3": 6.89, "volume_Å3_per_atom": 19.67, "magnetic_order": "ferromagnetic", "kind_of_order_is_decided_in_this_method": false, "net_moment_μB_per_formula_unit": 2.0, "band_gap_with_spin_orbit_eV": 1.3, "dimensions_of_bonding": 3, "is_polar": true, "nearest_neighbours_Å": {"Np–O": 2.0, "Ba–O": 2.81, "Cs–O": 2.81}, "neighbours": {"Cs": "9 O (1 at 2.81, 4 at 3.17 and 4 at 3.19 Å)", "Ba": "9 O (4 at 2.81, 1 at 2.93 and 4 at 3.17 Å)", "Np": "6 O (2 at 2.00 and 4 at 2.25 Å, the nearest two 180° apart) [NpO₆ octahedron, uneven bonds, angles 84 to 96°]", "O1": "1 Np at 2.00 Å, 1 Ba at 2.93 Å and 4 Cs at 3.17 Å", "O2": "1 Np at 2.00 Å, 1 Cs at 2.81 Å and 4 Ba at 3.17 Å", "O3": "2 Np at 2.25 Å (169° apart), 2 Ba at 2.81 Å and 2 Cs at 3.19 Å"}, "shortest_distances_of_other_pairs_Å": {"Ba–Np": 3.71, "Cs–Np": 3.77, "Cs–Ba": 3.98}, "lowest_mixture_of_other_formulas": [{"formula": "BaNpO3", "space_group": "Pnma", "share_of_atoms": 0.357, "formation_energy_eV_per_atom": -3.444, "structure_is_by_analogy": true}, {"formula": "Ba3NpO6", "space_group": "P2_1/c", "share_of_atoms": 0.238, "formation_energy_eV_per_atom": -3.19, "structure_is_from": "our own calculations"}, {"formula": "Cs4NpO5", "space_group": "I4/m", "share_of_atoms": 0.238, "formation_energy_eV_per_atom": -2.3, "structure_is_by_analogy": true}, {"formula": "Cs2NpO4", "space_group": "I4/mmm", "share_of_atoms": 0.167, "formation_energy_eV_per_atom": -2.649, "structure_is_from": "the Materials Project"}], "energy_above_that_mixture_meV_per_atom": 24}, "notes_on_the_results": {"notes": ["Through its 9 O, Ba shares faces with 4 Ba and 4 Np, and corners with 4 Ba and 1 Np. Through its 6 O, Np shares faces with 4 Ba, and corners with 1 Ba and 4 Np (Np–O–Np 169°). That count leaves out Cs.", "The magnetic order is undecided, since the lowest states are too close to rank with confidence.", "An order of the f orbitals shifts atoms by up to 0.05 Å, which is averaged out in the structure that is given.", "Occupations of the f shells' natural orbitals, out of 1 for each spin, with U = 1 eV on Np: Np, majority 0.99 × 2, 0.44, 0.20, 0.19, 0.09, 0.08 and minority 0.28, 0.15 × 2, 0.08 × 2, 0.05, 0.00. These 5f orbitals are found without spin–orbit coupling, which would mix them, so the real states are combinations of them.", "The electrons with a U may settle in several states, and this is the lowest that a search found in this cell. The orbitals with a U have less symmetry than the starting structure, and the atoms were free to follow.", "The band gap is indirect, from Γ to the zone-boundary point k = (0.5, 0.5, 0). Both edges of the gap belong to the majority spin. The least direct gap within one spin lies at a point near k = (0.07, 0.07, 0.93). Here k is in the reciprocal axes of the conventional cell."]}, "run_times": {"relaxation_and_ground_state": ["The learned potential PET-OMat, first guess at the structure, which DFT may not use (7 atoms): 9 s on 4 vCPUs (Intel Xeon).", "r²SCAN+U single point, 20 runs: from 9 s (7 atoms, 36 k-points, light settings) to 67 s (28 atoms, 9 k-points, spin-polarised, light settings) on 4 vCPUs (Intel Xeon), summing to 13 min.", "r²SCAN+U single point (28 atoms, 18 k-points, spin-polarised, light settings): 10 s on 16 vCPUs (AMD EPYC).", "r²SCAN+U search for the lowest filling of the orbitals, 3 runs (7 atoms, spin-polarised, light settings): from 26 s (30 k-points) to 2.4 min (32 k-points) on 4 vCPUs (Intel Xeon), summing to 3.3 min.", "r²SCAN+U relaxation (7 atoms, 75 k-points, spin-polarised, 10 steps): 6.4 min on 4 vCPUs (Intel Xeon).", "r²SCAN+U relaxation, 5 runs (spin-polarised): from 23 s (7 atoms, 75 k-points, 5 steps) to 3.7 min (28 atoms, 72 k-points, 2 steps) on 16 vCPUs, summing to 7.6 min.", "r²SCAN+U single point with band energies, 3 runs (7 atoms, 288 k-points, spin-polarised): from 47 s (bands at 15 k-points) to 65 s (bands at 29 k-points) on 16 vCPUs (Intel Xeon), summing to 2.8 min.", "r²SCAN+U single point with band energies (7 atoms, 36 k-points, bands at 18 k-points, spin-polarised): 51 s on 4 vCPUs (Intel Xeon).", "r²SCAN+U+SOC single point with band energies (7 atoms, 36 k-points, bands at 18 k-points): 3.0 min on 4 vCPUs (Intel Xeon).", "r²SCAN+U+SOC single point with band energies (7 atoms, 36 k-points, with a search for the band edges over many further k-points): 3.5 min on 16 vCPUs (Intel Xeon).", "Together these used 5.5 vCPU-hours."]}}